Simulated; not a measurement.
{"step": "Ni(Me-amd)2* → Ni(CH3NC(CH2)NCH3)(Me-amd)* + H*", "abbreviations": {"Me-amd": "N,N'-dimethylacetamidinate, C4H9N2"}, "face": "NiSi₂(111)", "about": "Part of a network of reactions for the thermal atomic layer deposition of NiSi2 on itself. The slab was cut from the crystal at rev-vdW-DF2's lattice (a = 5.437 Å), and is 10.9 Å thick, with its lowest 50% of atoms held and Si outermost. In rev-vdW-DF2 it had the lowest surface energy of 18 endings of 9 low-index faces that aren't polar, each in its smallest cell, at chemical potentials midway between those of the film's equilibria with its two neighbouring solids. In rev-vdW-DF2's tests of this slab with Cl, CO and an adatom, a finer k-mesh than the energies' moved an energy of adsorption by up to 0.02 eV (2.5%), a wider cell (where the site was the same) by 0.009 eV (1.1%), and more held layers by 0.01 eV (1.2%), where the percentages are of those energies' mean size.", "method": "Plane-wave PAW DFT in our DFT code. rev-vdW-DF2 made the structures and vibrations, from starts that learned potentials proposed, and r²SCAN+rVV10, optB88-vdW and RPBE are single points on those structures. optB88-vdW is close kin to rev-vdW-DF2, so their agreement shows little, and RPBE has no dispersion, so it binds large fragments too weakly. A star marks what is adsorbed. Each fragment is alone in its cell on a clean face, where a film that grows is crowded and rough. Energies are electronic, with no zero-point energy unless they say so. The slab is Ni48Si96, with its lowest 72 atoms held, in a cell of 1.54 nm² by 30 Å, with a dipole correction. Its k-mesh is 2×2 shifted for structures and 2×2 shifted for energies, which are extrapolated from a Gaussian smearing of 0.2 eV. Each energy had a search for lower electronic states. rev-vdW-DF2's also tested for a magnet, and the other methods have spin only where it found one. Wavenumbers are with the slab held still, so by the reduced mass the stretch of a bond to one of its atoms is too low, by up to about half where that atom is much the lighter. Reactants and products are each at their lowest found, and apart, from runs that aren't among those timed here. For a metal complex that any cycle doses, a whole silane, H2, O2, O3 and N2O, that is only among the forms in which it lands from the gas. Free molecules and solids were relaxed in rev-vdW-DF2 too, in cells and meshes of their own, and each method has one cutoff for them and the slab. Atoms count as bonded within 1.22 times the sum of their covalent radii plus 0.1 Å, and hollows of different stacking aren't told apart.", "search": "The learned potential PET-MAD began 18 scans and 40 guesses with the bonds half made, and refined the lowest, which it also tried at 24 other places. Another learned potential climbed from 32 copies of the lowest tops. DFT tried 3 of the lowest paths, and a lower one may exist. Moves between sites and conformers are taken to be faster than the step. One calculator jumped between all these structures, which is the likely cause of any warning on its trajectory's energy.", "known_errors": ["Against 15 barriers of small molecules on Ru, Rh, Ir and NiAl, derived from measurements (three are those of functionals that match molecular beams, one of them RPBE), the mean absolute error was 0.41 eV (46% of the mean size) in rev-vdW-DF2, 0.50 (55%) in r²SCAN+rVV10, 0.35 (39%) in optB88-vdW and 0.16 (18%) in RPBE. On average rev-vdW-DF2 put the 7 from the gas 0.56 eV (77%) too low, the 5 splittings on the surface 0.29 eV (31%) too low and the 3 recombinations 0.28 eV (22%) too high. In rev-vdW-DF2, 29 differences between them of over 0.2 eV (0.87 on average) were 58% off, and 86% had the right sign. So rev-vdW-DF2 missed our pass mark (0.2 eV and 25%, with differences under 50% off and 85% right in sign). RPBE met it. Trends between faces are barely tested. No measured case had a halogen, a precursor or a large ligand, or was on Mo or a silicide.", "In all 26 whole reactions that were checked against tabulated enthalpies (of metal halides, carbonyls and RuO₄), all four methods put the way from the gaseous precursor to the film too far uphill, by a mean 1.6 to 1.9 eV a molecule (47% to 57% of the mean size). Their spread doesn't show this error, and how it's shared among the steps is unknown.", "A random 162 steps were searched again on PET-MAD alone, about three times as hard and from another seed. In rev-vdW-DF2 its top was over 0.1 eV lower (about 14% of a typical barrier) in 24, and that much higher in 11. Only 10 of the lower ones were converged saddles that lead to the products, and those were at most 0.5 eV lower.", "As a test of the program alone, VASP made r²SCAN+rVV10 single points on the same structures for 1099 steps of smaller fragments without spin. Its barriers differed from our DFT code's by a mean 0.004 eV (0.6% of their mean size), and by at most 0.03."], "outcome": "The top is a saddle that was converged on DFT's forces, with a negative curvature along its mode. DFT relaxations from its two sides gave the structures before and after it. Those could stop at 0.05 eV/Å, so either may be a shelf and no true minimum.", "top_above_the_reactants_eV": {"rev-vdW-DF2": 0.96, "r²SCAN+rVV10": 0.94, "optB88-vdW": 1.01, "RPBE": 1.21, "range": "0.27 eV, 26% of their mean size (0.07 eV without RPBE)"}, "top_above_the_free_molecule_eV": {"rev-vdW-DF2": -3.01, "r²SCAN+rVV10": -3.35, "optB88-vdW": -3.09, "RPBE": -0.65, "range": "2.70 eV, 107% of their mean size (0.34 eV without RPBE)", "signs": "agree"}, "reaction_energy_eV": {"rev-vdW-DF2": 0.14, "r²SCAN+rVV10": 0.02, "optB88-vdW": 0.14, "RPBE": 0.32, "range": "0.30 eV, 194% of their mean size (0.12 eV without RPBE)", "signs": "too near zero to tell"}, "rates": {"about": "By transition-state theory, at kT/h over the highest in free energy of the top and the two sides, with no tunnelling, diffusion or count of equivalent paths. Where two fragments meet, a constant is per site, and is to be multiplied by both coverages. The adsorbate's atoms vibrate harmonically on a rigid slab, with imaginary modes and those under 50 cm⁻¹ raised to that, which understates the entropy of what is loosely bound.", "°C": [200, 300, 400], "forward": {"rev-vdW-DF2_zero_point_change_to_the_top_eV": -0.17, "rev-vdW-DF2_prefactor_over_the_top_at_300_°C_per_s": "5.6e+11", "log10_rate_constant_per_s": {"rev-vdW-DF2": [3.3, 4.8, 5.9], "r²SCAN+rVV10": [3.5, 5.0, 6.0], "optB88-vdW": [2.7, 4.3, 5.5], "RPBE": [0.6, 2.6, 4.0], "range": [2.9, 2.4, 2.0], "range_without_RPBE": [0.8, 0.7, 0.5]}}, "backward": {"rev-vdW-DF2_zero_point_change_to_the_top_eV": -0.05, "rev-vdW-DF2_prefactor_over_the_top_at_300_°C_per_s": "3.9e+12", "log10_rate_constant_per_s": {"rev-vdW-DF2": [4.4, 5.9, 6.9], "r²SCAN+rVV10": [3.3, 4.9, 6.1], "optB88-vdW": [3.8, 5.3, 6.4], "RPBE": [3.6, 5.2, 6.3], "range": [1.1, 1.0, 0.8], "range_without_RPBE": [1.1, 1.0, 0.8]}}, "from_the_gas": {"about": "Of an ideal gas that is trapped at every collision, and then either leaves or takes this step, on 15 sites a nm².", "collisions_per_site_and_s_at_10_Pa": [5300.0, 4800.0, 4500.0], "log10_chance_per_collision": {"rev-vdW-DF2": [0.0, 0.0, 0.0], "r²SCAN+rVV10": [0.0, 0.0, 0.0], "optB88-vdW": [0.0, 0.0, 0.0], "RPBE": [-1.9, -3.2, -4.0], "range": [1.9, 3.2, 4.0], "range_without_RPBE": [0.0, 0.0, 0.0]}}}, "in_rev-vdW-DF2": {"apart": {"Ni(Me-amd)2*": "Ni to 1 Ni and 2 Si; N to 1 Si (×2)", "Ni(CH3NC(CH2)NCH3)(Me-amd)*": "Ni to 1 Ni and 2 Si; C to 1 Si; N to 1 Si (×2)", "H*": "H to 1 Si"}, "along_the_path": {"before": {"eV_against_the_top_on_the_structures_mesh": -0.96, "parting_C8–H11_Å": 1.1, "bonded": "Ni to 1 Ni and 2 Si; N to 1 Si (×2)"}, "top": {"eV_against_the_top_on_the_structures_mesh": 0.0, "parting_C8–H11_Å": 1.52, "bonded": "Ni to 1 Ni and 2 Si; N to 1 Si (×3); H to 1 Si"}, "after": {"eV_against_the_top_on_the_structures_mesh": -0.41, "parting_C8–H11_Å": 2.78, "bonded": "Ni to 1 Ni and 2 Si; N to 1 Si (×3); H to 1 Si"}}, "at_the_top": {"bonds_to_the_slab_Å": {"Ni1–Si(s)": [2.19, 2.42], "Ni1–Ni(s)": [2.47], "N6–Si(s)": [1.84], "H11–Si(s)": [1.7], "N12–Si(s)": [1.93], "N21–Si(s)": [1.81]}, "own_bonds_Å": {"C2–N6": 1.47, "N6–C7": 1.39, "C7–C8": 1.4, "Ni1–N12": 2.04, "C7–N12": 1.42, "N12–C13": 1.48, "C17–N21": 1.47, "N21–C22": 1.39, "C22–C23": 1.51, "Ni1–N27": 1.91, "C22–N27": 1.31, "N27–C28": 1.47}, "bader_charge_e": -1.89, "bader_charges_e": {"Ni1": 0.21, "C2": 0.3, "N6": -1.35, "C7": 0.74, "C8": -0.07, "N12": -1.28, "C13": 0.29, "C17": 0.31, "N21": -1.4, "C22": 1.0, "C23": 0.01, "N27": -1.1, "C28": 0.32}, "work_function_eV": {"clean": 4.74, "with_it": 3.43}, "d_band_centre_of_the_bonded_atoms_when_clean_eV": -2.66, "largest_move_of_a_slab_atom_Å": 0.18, "wavenumbers_cm-1": "998i 48 72 75 86 106 118 118 125 137 151 179 196 208 217 233 251 253 262 270 281 285 300 326 360 369 374 392 430 485 502 532 561 602 658 660 819 821 876 915 969 970 990 1007 1020 1070 1075 1087 1090 1094 1102 1109 1115 1141 1143 1163 1246 1296 1344 1346 1383 1397 1403 1404 1420 1426 1426 1427 1431 1434 1439 1450 1450 1457 1488 1543 2879 2900 2905 2913 2939 2957 2961 2972 2978 2989 2990 3001 3020 3026 3062 3079 3155", "structure_Å": "Ni1 0.00 0.00 1.30; C2 4.15 -0.62 2.61; H3 4.59 0.35 2.34; H4 4.92 -1.39 2.41; H5 3.91 -0.61 3.69; N6 2.92 -0.79 1.82; C7 2.08 -1.82 2.23; C8 2.62 -2.95 2.86; H9 1.97 -3.70 3.31; H10 3.62 -2.89 3.30; H11 3.06 -3.70 1.61; N12 0.71 -1.82 1.88; C13 -0.17 -2.60 2.78; H14 0.03 -2.33 3.83; H15 -1.21 -2.36 2.53; H16 -0.03 -3.69 2.65; C17 -4.17 -1.16 2.55; H18 -5.17 -0.70 2.57; H19 -4.25 -2.11 1.98; H20 -3.86 -1.42 3.57; N21 -3.16 -0.32 1.91; C22 -2.47 0.55 2.74; C23 -3.25 1.30 3.79; H24 -4.32 1.04 3.75; H25 -3.16 2.38 3.59; H26 -2.88 1.12 4.81; N27 -1.18 0.73 2.60; C28 -0.54 1.77 3.42; H29 -0.88 2.78 3.13; H30 -0.74 1.62 4.50; H31 0.55 1.73 3.26; Ni(s) 1.11 -0.20 -0.90; Si(s) 0.00 1.71 -0.07; Si(s) 0.12 -2.07 0.05; Si(s) 3.18 -0.29 0.07; Si(s) 3.34 -4.09 -0.02; Si(s) -3.22 -0.22 0.11"}}, "notes": ["Whatever has over nine atoms other than H is in a wider cell than the rest. Each energy is taken against its own cell's clean slab."], "run_times": ["a search for a fragment's poses with the learned potential PET-MAD (175 atoms): 3,430 s on 16 vCPUs (AMD EPYC).", "a search for a step's saddles with the learned potential PET-MAD (175 atoms): 3,820 s on 16 vCPUs (AMD EPYC).", "rev-vdW-DF2 search for a saddle and its ends in our DFT code, with the learned potential PET-MAD choosing the steps, 2 runs (175 atoms): 1,447 to 1,995 s each on 16 vCPUs (AMD EPYC).", "rev-vdW-DF2 relaxation of a slab in our DFT code (144 atoms): 56 s on 16 vCPUs (AMD EPYC).", "rev-vdW-DF2 single point on a slab in our DFT code, with a search for lower electronic states, 3 runs (144 to 175 atoms): 43 to 1,288 s each on 16 vCPUs (AMD EPYC, Intel Xeon).", "r²SCAN+rVV10 single point on a slab in our DFT code, with a search for lower electronic states, 2 runs (144 to 175 atoms): 229 to 278 s each on 16 vCPUs (AMD EPYC).", "optB88-vdW single point on a slab in our DFT code, with a search for lower electronic states, 2 runs (144 to 175 atoms): 49 to 150 s each on 16 vCPUs (AMD EPYC, Intel Xeon).", "RPBE single point on a slab in our DFT code, with a search for lower electronic states, 2 runs (144 to 175 atoms): 35 to 131 s each on 16 vCPUs (AMD EPYC, Intel Xeon).", "searches for saddles and their ends with a learned potential, and not DFT (175 atoms): 23 s on one shared H100.", "rev-vdW-DF2 force constants of an adsorbate by finite differences in our DFT code, 6 runs (175 atoms): 926 to 5,862 s each on 16 vCPUs (AMD EPYC, Intel Xeon)."]}